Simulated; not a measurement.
{"what": "The passage of one Mn atom through graphene with a six-atom hole (one ring) whose 6 rim atoms each carry one H.", "series": ["Metals through graphene with a six-atom hole (one ring) whose 6 rim atoms each carry one H (the metal changes)", "Mn through openings in graphene (the opening changes)", "Mn through sheets with a six-atom hole (one ring) whose 6 rim atoms each carry one H (the sheet changes)"], "method": "Plane-wave PAW DFT in our DFT code, with a smooth cutoff about 510 eV, Gaussian smearing of 0.05 eV, a dipole correction and a search for lower electronic states at each minimum and top. Structures, and every value that names no other method, are from r²SCAN+rVV10 on a shifted 2×2 k-mesh, at its own lattice constant. The values of HSE06+rVV10, rev-vdW-DF2, RPBE are single points at those structures, and not their own minima or saddles. HSE06's rVV10 has our DFT code's own fitted damping. RPBE has no dispersion. Each value under energies includes the change that r²SCAN+rVV10 gave on a shifted 4×4 k-mesh. The periodic cell is neutral, with one guest, and the sheet free-standing, with no substrate, metal film or field. Energies are static, with no zero-point or thermal terms, and with collinear spin and no spin–orbit coupling.", "search": "The learned potential PET-MAD-S 1.6 proposed the structures: it dropped the atom on up to ten spots of each face (or of one, where they're alike) and put it at 16 random places in the sheet, all within 3.4 Å of the defect's middle, and relaxed 5 ways through, of which 2 had their minima relaxed in DFT. The minima and tops given here were then relaxed in r²SCAN+rVV10, with every atom free and the cell fixed, the tops by a climbing elastic band. The atom was also dropped into the widest channel in r²SCAN+rVV10 itself. The path is the lowest over all those hops, which may be joined through copies by symmetry. Hops that looked far lower than the highest weren't climbed. No path was tried on which the atom stays behind in place of one of the sheet's, so a lower route may exist. Bands were split at their relaxed dips, which then count as stops.", "lab_check": "The barriers are unchecked, as we found no measured one for a metal's passage through a known opening. Against related measurements, mostly on supported sheets or bulk crystals, r²SCAN+rVV10 missed two of our marks. Taking a top under the free atom's energy plus 0.3 eV as passable, it gave 4 of 5 reported outcomes (3 of them inferred with DFT's help), but not the only one that was blocked, Au at bilayer silica. For K on graphene it gave a binding 46% (0.46 eV) stronger, and a height just over 7% lower, than those on graphite, against marks of 25% and 7%. It met our marks on 6 bond lengths in graphene's holes (1.2% off on average; 4 are EXAFS fits of N-doped carbon powders) and on adatoms' sites and magnetism (5 of 6 right, but not Co's site).", "known_errors": "The search can miss a lower path or minimum. A second one, with other random starts and twice the effort, moved 5 of 58 random cases' barriers by over 0.1 eV: one down by 0.4 eV (53%), and four up by 8 to 14%. Another learned potential led DFT to a barrier over 0.1 eV lower in 2 of 27 (by 4 to 5%), and to such a deeper minimum in 1 of 28 (by 7% of its binding). Cells about twice as large moved 10 barriers by 0.05 eV on average (1.5% of their mean, but 45% of the smallest), and their binding energies by up to 7%, though the cases that depend most on the k-mesh weren't among them. In 4 cases VASP, on the same structures, differed by up to 0.02 eV in the barrier (at most 8%) and up to 0.13 eV in the binding energy (29% of that one).", "definitions": "A minimum counts if the guest has pulled none of the sheet's atoms from its place and lies within 4.2 Å of the defect's axis, or else only where no other was found. A landing is the lowest such one that an atom dropped from that side relaxed into, which can lie within the sheet, or at which the proposed paths stopped at over 0.5 Å from the middle on that side, if the way from there has the same top. A barrier is the path's top over that landing, so it leaves out the energy to get away again afterwards. The binding energy is the free atom's and the empty sheet's, less that of the deepest minimum that counts, which needn't lie on the path. A height is over the sheet's middle plane, as that lies about the atom. The solid metal is Mn started in its antiferromagnetic γ form, which in r²SCAN+rVV10 slides to bcc.", "empty_sheet": {"cell": "C66H6", "unstrained_lattice_constant_A": 2.455, "faces_are_alike": true, "widest_straight_channel_radius_to_the_nuclei_A": 1.82, "buckling_A": 0.02, "cell_moment_muB": {"r²SCAN+rVV10": 0.0, "HSE06+rVV10": 0.0, "rev-vdW-DF2": 0.0, "RPBE": 0.0}, "work_function_of_the_upper_face_eV": 4.26, "about": "This is the lowest form that was found from starts near the plain cut. One whose atoms have hopped to other sites could be lower.", "largest_move_as_the_opening_relaxed_A": 0.13}, "free_atom_moment_muB": {"r²SCAN+rVV10": 5.0, "HSE06+rVV10": 5.0, "rev-vdW-DF2": 5.0, "RPBE": 5.0}, "outcome": "The highest hop stays outside the sheet, on one face, so the crossing itself is easier than the barrier.", "energies": {"barrier_from_above_eV": {"r²SCAN+rVV10": 1.52, "HSE06+rVV10": 1.69, "rev-vdW-DF2": 1.39, "RPBE": 1.41}, "binding_energy_eV": {"r²SCAN+rVV10": 0.77, "HSE06+rVV10": 0.38, "rev-vdW-DF2": 0.62, "RPBE": 0.23}, "top_over_the_free_atom_eV": {"r²SCAN+rVV10": 0.75, "HSE06+rVV10": 1.31, "rev-vdW-DF2": 0.77, "RPBE": 1.18}, "deepest_minimum_over_the_solid_metal_eV": {"r²SCAN+rVV10": 2.68}, "top_over_the_solid_metal_eV": {"r²SCAN+rVV10": 4.2}, "deepest_minimum_over_an_adatom_on_the_perfect_sheet_eV": {"r²SCAN+rVV10": -0.36, "HSE06+rVV10": -0.34, "rev-vdW-DF2": -0.43, "RPBE": -0.47}, "top_over_an_adatom_on_the_perfect_sheet_eV": {"r²SCAN+rVV10": 1.16, "HSE06+rVV10": 1.35, "rev-vdW-DF2": 0.97, "RPBE": 0.94}}, "agreement": {"barrier_from_above": "The 4 functionals span 0.30 eV (20% of r²SCAN+rVV10's value), and agree on the sign.", "binding_energy": "The 4 functionals span 0.54 eV (70% of r²SCAN+rVV10's value), and agree on the sign.", "top_over_the_free_atom": "The 4 functionals span 0.56 eV (75% of r²SCAN+rVV10's value), and agree on the sign."}, "rates": {"about": "log₁₀ of the passages a second of an atom at the upper landing, by Arrhenius's law with an assumed, and not calculated, attempt frequency of 10¹³ per second. It leaves out getting away on the far side, and the atom's leaving by easier ways.", "at_100_C": {"r²SCAN+rVV10": -7.5, "HSE06+rVV10": -9.8, "rev-vdW-DF2": -5.8, "RPBE": -6.0, "spread_in_decades": 4.1}, "at_400_C": {"r²SCAN+rVV10": 1.6, "HSE06+rVV10": 0.3, "rev-vdW-DF2": 2.6, "RPBE": 2.4, "spread_in_decades": 2.2}}, "landing_from_above": {"height_A": 1.75, "nearest_neighbours_A": {"C": [2.28, 2.29, 2.35, 2.35]}, "guest_hirshfeld_moment_muB": 5.2, "guest_bader_charge_e": 0.65, "largest_move_of_a_sheet_atom_A": 0.69, "cell_moment_muB": {"r²SCAN+rVV10": 5.0, "HSE06+rVV10": 5.0, "rev-vdW-DF2": 5.0, "RPBE": 5.0}, "work_function_of_the_upper_face_eV": 4.01}, "top_of_the_path": {"height_A": 1.32, "nearest_neighbours_A": {"H": [1.62], "C": [2.08, 2.18]}, "guest_hirshfeld_moment_muB": 4.69, "guest_bader_charge_e": 0.78, "sheet_bonds_opened": ["C–H from 1.08 to 1.58 Å"], "largest_move_of_a_sheet_atom_A": 1.87, "cell_moment_muB": {"r²SCAN+rVV10": 5.0, "HSE06+rVV10": 5.0, "rev-vdW-DF2": 5.0, "RPBE": 5.0}, "work_function_of_the_upper_face_eV": 4.03, "energy_of_bending_the_sheet_alone_eV": 3.42}, "path": {"about": "From above to below, in r²SCAN+rVV10, without the finer mesh. Energies count from the landing from above, and the images' include the smearing's entropy.", "steps": [{"minimum_eV": 0.0, "height_A": 1.75, "nearest_neighbours_A": {"C": [2.28, 2.29, 2.35, 2.35]}}, {"hop": "a copy of another by symmetry", "top_eV": 1.5, "images_height_A": [1.84, 1.6, 1.32, 1.5, 1.44, 1.31], "images_eV": [0.01, 0.93, 1.5, 0.55, 0.31, 0.26], "images_cell_moment_muB": [5.0, 5.0, 5.0, 5.0, 5.0, 5.0]}, {"minimum_eV": 0.26, "height_A": 1.31, "nearest_neighbours_A": {"H": [1.67], "C": [2.05]}}, {"hop": "climbed", "top_eV": 1.12, "images_height_A": [1.31, 1.33, 1.16, 0.6, -0.4, -1.31], "images_eV": [0.26, 0.27, 0.33, 1.12, 0.94, 0.26], "images_cell_moment_muB": [5.0, 5.0, 5.0, 5.0, 5.0, 5.0]}, {"minimum_eV": 0.26, "height_A": -1.31, "nearest_neighbours_A": {"H": [1.66], "C": [2.05]}}, {"hop": "climbed", "top_eV": 1.5, "images_height_A": [-1.31, -1.44, -1.5, -1.32, -1.6, -1.84], "images_eV": [0.26, 0.31, 0.55, 1.5, 0.93, 0.01], "images_cell_moment_muB": [5.0, 5.0, 5.0, 5.0, 5.0, 5.0]}, {"minimum_eV": 0.0, "height_A": -1.75, "nearest_neighbours_A": {"C": [2.28, 2.29, 2.35, 2.35]}}], "crosses_this_far_from_the_axis_A": 0.9, "higher_paths_tops_eV": [1.55, 1.72]}, "structures": {"about": "Cartesian positions in Å, from r²SCAN+rVV10, of the guest and of 24 of the sheet's atoms about its way.", "cell": [[14.728, 0.0, 0.0], [-7.364, 12.755, 0.0], [0.0, 0.0, 14.0]], "empty": ["C -1.22 3.55 0.00", "C 0.00 2.89 -0.01", "C 2.47 -2.83 0.00", "C 2.51 -1.45 0.00", "C 2.51 1.45 -0.01", "C 3.69 0.72 0.00", "C 3.69 -0.72 0.00", "C -3.69 -3.55 0.00", "C -3.69 0.72 0.00", "C -1.23 -4.97 0.00", "C -2.47 -2.83 0.01", "C -1.22 -3.55 0.01", "C -3.69 -0.72 0.00", "C -2.51 -1.45 0.01", "C -2.50 1.45 0.00", "C -2.47 2.83 0.00", "C 0.00 -2.89 0.01", "C 1.22 -3.55 0.00", "H -1.57 -0.91 0.01", "H -1.57 0.91 0.00", "H 0.00 1.82 -0.01", "H 1.57 0.91 -0.01", "H 1.57 -0.91 0.00", "H 0.00 -1.82 0.01"], "landing_from_above": ["Mn -1.20 -2.10 1.55", "C -1.22 3.55 0.14", "C 0.00 2.89 0.20", "C 2.47 -2.84 -0.04", "C 2.50 -1.45 0.02", "C 2.51 1.44 0.19", "C 3.68 0.72 0.13", "C 3.68 -0.72 0.07", "C -3.70 -3.55 -0.15", "C -3.69 0.72 -0.03", "C -1.23 -4.98 -0.15", "C -2.47 -2.85 -0.29", "C -1.23 -3.56 -0.29", "C -3.69 -0.71 -0.11", "C -2.48 -1.42 -0.23", "C -2.51 1.44 0.04", "C -2.47 2.83 0.09", "C 0.00 -2.85 -0.24", "C 1.23 -3.55 -0.12", "H -1.63 -0.89 -0.66", "H -1.58 0.90 0.06", "H 0.00 1.82 0.25", "H 1.58 0.91 0.24", "H 1.57 -0.92 0.04", "H 0.04 -1.86 -0.68"], "top_of_the_path": ["Mn -0.65 -1.41 1.33", "C -1.21 3.55 0.07", "C 0.01 2.89 0.07", "C 2.48 -2.83 -0.20", "C 2.52 -1.44 -0.23", "C 2.51 1.45 -0.09", "C 3.70 0.73 -0.12", "C 3.70 -0.72 -0.17", "C -3.69 -3.55 0.04", "C -3.68 0.72 0.12", "C -1.23 -4.97 0.00", "C -2.47 -2.83 0.08", "C -1.24 -3.55 -0.04", "C -3.67 -0.72 0.13", "C -2.44 -1.42 0.29", "C -2.50 1.44 0.12", "C -2.46 2.83 0.10", "C 0.00 -2.86 -0.17", "C 1.24 -3.55 -0.16", "H -2.15 -1.01 1.78", "H -1.58 0.86 0.09", "H 0.01 1.82 0.12", "H 1.58 0.91 -0.11", "H 1.58 -0.90 -0.29", "H -0.06 -1.90 -0.69"]}, "run_times": ["relaxation with r²SCAN+rVV10 in our DFT code (2 atoms): 4 s on 8 vCPUs (AMD EPYC).", "starting structures, relaxed by the learned potential PET-MAD-S 1.6 (72 atoms): 65 s on 4 vCPUs (AMD EPYC).", "r²SCAN+rVV10 relaxations in our DFT code, with searches for lower electronic states, 16 runs (72 to 73 atoms): 57 to 599 s each on 16 vCPUs (AMD EPYC).", "a search for resting places and paths, by the learned potential PET-MAD-S 1.6 (73 atoms): 2,705 s on 8 vCPUs (AMD EPYC).", "r²SCAN+rVV10 climbing elastic band in our DFT code, with a search for lower electronic states at its top, 6 runs (73 atoms): 664 to 2,905 s each on 16 vCPUs (AMD EPYC, Intel Xeon).", "single points in our DFT code, with searches for lower electronic states, by r²SCAN+rVV10, rev-vdW-DF2, RPBE, 4 runs (1 to 73 atoms): 64 to 322 s each on 16 vCPUs (AMD EPYC).", "HSE06+rVV10 single point in our DFT code, started from r²SCAN+rVV10's, with searches for lower electronic states, 3 runs (1 to 73 atoms): 12 to 27 s each on one H200.", "HSE06+rVV10 single point in our DFT code, started from r²SCAN+rVV10's, with searches for lower electronic states (73 atoms): 27 s on one H100.", "single points in our DFT code, with searches for lower electronic states, by r²SCAN+rVV10 (72 atoms): 121 s on 16 vCPUs (Intel Xeon).", "r²SCAN+rVV10 relaxation of the solid metal in our DFT code (2 atoms): 24 s on 8 vCPUs (AMD EPYC)."]}